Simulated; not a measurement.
{"formula": "FeWO4", "space_group": "P2/c", "property": "relaxed structure and ground state", "method": {"name": "r²SCAN+U (U = 2.5 eV on Fe and 3 eV on W)", "program": "dft", "spin_orbit_shift_from": {"band gap": "r²SCAN+U+SOC"}, "in_general": "The crystal is relaxed with density functional theory in a plane-wave PAW code, using r²SCAN+U, with spin. That is r²SCAN, a meta-GGA functional, with Dudarev's U of 1.4 eV on Ti, 1 eV on V, 1 eV on Cr, 1.7 eV on Mn, 2.5 eV on Fe, 2.3 eV on Co, 2.4 eV on Ni, 2.7 eV on Mo and 3 eV on W. DFT starts from a learned potential's guess (PET-MAD or PET-OMat) where that lies near the starting structure, and from the starting structure too where the guess goes far. A few collinear magnetic orders are tried wherever a moment survives, and the relaxation keeps the starting symmetry unless such an order, or an order of the orbitals, lowers it. All this is at 0 K, for perfectly ordered crystals, without zero-point energy, spin–orbit coupling or long-range dispersion forces. Each U acts on the metal's d orbitals, made orthogonal to its neighbours' orbitals. Shinagawa et al. fitted the values to oxides' enthalpies and cathodes' voltages (2026, arXiv:2611.35542), and we refitted V's and Fe's to measured enthalpies, since theirs act on other orbitals and are too strong on these. With a U the d electrons can settle in several states. So where a magnetic ion's electrons have a choice of orbitals, or a magnet has little or no gap, the DFT code searches for the lowest state within the cell. Where its orbitals have less symmetry than the crystal, the atoms are free to follow. Bonding puts some charge into orbitals that are formally empty, most often under 0.4 of an electron for each orbital and spin, but up to about 0.75 in those that point at the anions around trivalent or tetravalent Mn or Ni. So a d shell's printed occupations add up to more than its ion's count, by about 0.3 for a divalent ion in an oxide, 1 for a trivalent one, 2 for a tetravalent one, and 2 to 4.5 where it is formally empty.", "caveats": ["The formation energy isn't corrected for the coupling, since this method fits the reference for elemental W to measurements.", "The reference energies of O₂, F₂, Cl₂ and each metal with a U, and most values of U, were fitted to measured formation enthalpies, which may have included this crystal's.", "Iron's U was chosen here to suit measured enthalpies, one measured voltage and the measured band gap of Fe₂O₃."]}, "notes": ["The formation energy isn't corrected for the coupling, since this method fits the reference for elemental W to measurements."], "caution": "Some of these results are doubtful; see the notes after them.", "structure": {"cell": {"a": 4.763, "b": 5.686, "c": 4.995, "beta": 90.16}, "sites": [["Fe", "2e", 0, 0.1719, 0.25], ["W", "2f", 0.5, 0.68, 0.25], ["O", "4g", 0.2456, 0.1247, 0.6069], ["O", "4g", 0.2888, 0.3911, 0.0652]], "relaxed_in": "r²SCAN+U (U = 2.5 eV on Fe and 3 eV on W)", "starting_structure": "a measured one from the Crystallography Open Database", "before_relaxation": {"space_group": "P2/c", "cell": {"a": 4.73, "b": 5.703, "c": 4.952, "beta": 90}, "sites": [["Fe", "2e", 0, 0.1744, 0.25], ["W", "2f", 0.5, 0.6799, 0.25], ["O", "4g", 0.2462, 0.1256, 0.6096], ["O", "4g", 0.2841, 0.395, 0.066]]}}, "values": {"volume_Å3_per_atom": 11.27, "density_g_per_cm3": 7.45, "formation_energy_eV_per_atom": -2.041, "band_gap_eV": 1.82, "least_direct_gap_eV": 1.86, "band_gap_with_spin_orbit_eV": 1.79, "magnetic_order": "antiferromagnetic", "net_spin_moment_μB_per_formula_unit": 0.0, "largest_atomic_spin_moment_μB": 3.45}, "measured": ["Measured at an unlisted temperature: a = 4.730 Å, b = 5.703 Å, c = 4.952 Å and β = 90.00° (Zeitschrift für Kristallographie 124, 192, 1967; COD 9008124). The relaxed volume is 1.3% larger. In the measured cell, the relaxed fractional coordinates put every atom within 0.04 Å of its measured place."], "notes_on_the_results": {"notes": ["Relaxed FeWO₄: space group P2/c, 12 atoms in the primitive cell, 11.27 Å³ per atom, 7.45 g/cm³", "Neighbours: Fe has 6 O (2 at 2.08, 2 at 2.15 and 2 at 2.17 Å) [FeO₆ octahedron, angles 78 to 106°]. W has 6 O (2 at 1.79, 2 at 1.91 and 2 at 2.13 Å) [WO₆ octahedron, uneven bonds, angles 74 to 103°]. O1 has 1 W at 1.79 Å and 2 Fe at 2.15 and 2.17 Å. O2 has 2 W at 1.91 and 2.13 Å and 1 Fe at 2.08 Å. The shortest Fe–Fe distance is 3.17 Å, W–W 3.23 Å and Fe–W 3.55 Å.", "Formation energy: −2.041 eV per atom, from Fe's fitted energy, W's fitted energy and O₂'s fitted energy.", "Magnetism: antiferromagnetic, with no net moment. Spins are parallel out to 4.49 Å, and opposed in all of the Fe–Fe pairs at 4.76 Å and in none at 5.00 Å. The spins form alternating (100) layers, 4.8 Å apart. The moments within atomic spheres, whose radii are about 0.4 of each atom's shortest bond and so grow with it, are Fe ±3.45 μB.", "This is the lowest state found from 13 collinear starts. On the structure relaxed from parallel spins, rougher runs with fewer k-points give the states these energies in meV per Fe, by the share of Fe–Fe pairs that are opposed: this order (none at 3.17 Å, none at 4.49 Å and all at 4.76 Å), −5.4; none at 3.17 Å, all at 4.49 Å and all at 4.76 Å, −2.8; none at 3.17 Å, all at 4.49 Å and none at 4.76 Å, −2.8; half at 3.17 Å, half at 4.49 Å and all at 4.76 Å, −1.4; parallel, 0; all at 3.17 Å, all at 4.49 Å and none at 4.76 Å, +1.5. With the full k-points, and relaxed only where that promised a gain, this state lies 5.4 meV per Fe below parallel spins. Relaxing this order promised next to no gain, so its structure is the one to which the parallel start relaxed. The list leaves out further states, from −0.9 up.", "Occupations of the d shells' natural orbitals, out of 1 for each spin, with U = 2.5 eV on Fe and 3 eV on W: Fe, majority 1.00 × 2, 0.99, 0.98 × 2 and minority 0.98, 0.10, 0.09, 0.03 × 2; W, 0.39 × 2, 0.35, 0.34, 0.32 in both spins.", "These electrons may settle in several states, and this is the lowest that a search found in this cell.", "Band gap (r²SCAN+U): 1.82 eV, indirect. The least direct gap is 1.86 eV. That is in the zone of the magnetic cell, which is twice as large as the crystal's primitive cell and folds its bands.", "Band gap in r²SCAN+U, with spin–orbit coupling: 1.79 eV, against 1.82 eV without it.", "Spin moments in μB with the coupling (and without it, on the same k-mesh), given without their signs, and started from the ground state's own along c: Fe 3.45 (3.45). Orbital moments aren't counted."]}, "run_times": {"this_calculation": ["r²SCAN+U single point, 21 runs: from 12 s (12 atoms, 48 k-points, light settings) to 3.4 min (12 atoms, 72 k-points, spin-polarised) on 4 vCPUs (Intel Xeon), summing to 13 min.", "r²SCAN+U single point, 7 runs (spin-polarised): from 8 s (24 atoms, 24 k-points, light settings) to 43 s (24 atoms, 150 k-points) on 16 vCPUs, summing to 2.4 min.", "r²SCAN+U search for the lowest filling of the orbitals, 2 runs (spin-polarised, light settings): 20 s (24 atoms, 12 k-points) and 47 s (12 atoms, 3×3×3 k-mesh) on 4 vCPUs (Intel Xeon).", "r²SCAN+U relaxation (12 atoms, 72 k-points, spin-polarised, 7 steps): 25 s on 16 vCPUs (AMD EPYC).", "r²SCAN+U single point with band energies, 2 runs (24 atoms, 150 k-points, spin-polarised): 30 s (bands at 38 k-points) and 54 s (bands at 95 k-points) on 16 vCPUs (AMD EPYC).", "r²SCAN+U+SOC single point with band energies (24 atoms, 24 k-points, bands at 15 k-points): 70 s on 16 vCPUs (AMD EPYC).", "Together these used 2.4 vCPU-hours."]}}